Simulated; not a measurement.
{"property": "binding of a point defect to a dislocation", "host": "Ge", "host_structure": "diamond-cubic", "dislocation": "Lomer edge dislocation", "burgers_vector": "1/2⟨110⟩, 4.02 Å long", "line": "⟨110⟩", "glide_plane": "{001}", "form": "5/7 ring (rings as seen along the line)", "defect": "Sn in place of Ge", "series": ["Substitutes for Ge, and its vacancy, at the Lomer edge dislocation in Ge, by defect", "Sn in place of Ge at the dislocations of Ge, by dislocation", "Substitutional Sn at the Lomer edge dislocation in diamond-cubic elements, by host"], "definition": "The defect's energy in the perfect crystal less that at its best place found at the core, each over the same cell without it, so that a positive value means attraction. The defect is defined by the atoms added and removed, and may take any shape. The main value has the Fermi level 12% of the way up each method's own gap, which is about as near to the middle as the clean cores stay neutral in HSE06, and on each side the charge that HSE06 makes stable there, among those found. The cores' own bands keep their filling.", "cell": "A periodic cell of 560 atoms, 16.1 Å long along the line, has two straight dislocations of opposite sign. Each lies 20 Å from the nearest other, and the cell was strained to cancel its mean stress, except along the line. One dislocation takes the defect.", "method": "Plane-wave PAW DFT in our DFT code, at 0 K, with no vibrations or spin–orbit coupling. Every run has a cutoff of 330 eV (the middle of its fade, and below the program's default for many elements), with our DFT code's larger frozen core for Ge, and Gaussian smearing of 0.01 eV. r²SCAN relaxed the structures, at its own lattice. The values in HSE06 and a dielectric-dependent r²SCAN hybrid (5.6% exact exchange, which is 1/ε∞ in r²SCAN) are single points on those. Each supercell's energy follows our DFT code's search for lower electronic states, magnetic ones included. The reference is a perfect supercell of 576 atoms with the same length along the line. Forces are under 0.02 eV/Å, at the k-point (¼, ¼, ¼). Charged cells have Kumagai and Oba's correction, with r²SCAN's static permittivity (a mean of 17.7), and the two cells are aligned by the potential at the atoms farthest from the cores. A charge counts only where our own test finds its carriers bound to the defect, and not spread through the cell or along a core. A carrier that only a hybrid's own relaxation would trap is missed.", "search": "At the core the learned potential PET-MAD made 60 relaxations, from unlike sites and from random leaps. At each charge of the main search another learned potential relaxed 40 starts. DFT relaxed 9 structures: the lowest of those and some sites picked for their strain or bonding, and at other charges its own lowest and some with a bond opened. The perfect crystal was searched likewise, with 3 in DFT.", "known_errors": "This kind of calculation missed its small check against measurements. In Si, r²SCAN binds neutral O 44% and neutral B 90% more strongly than measured, and neutral Au 53% more weakly, though measurements average over sites. A weaker check of sites, mostly against images of nitride alloys, passed with 9 of 10: in eight cases in GaN, AlN and diamond (four from one experiment) r²SCAN puts the solute on the observed side of the core, as its size alone would, and in GaN it picks the dislocation that gathers more Al, but not the one that gathers more Mg. Binding energies in other hosts, and the charge levels, are unchecked. In 15 repeats, a cell with 1.8 times the atoms changed r²SCAN's binding by 0.025 eV (3%) on average, and by up to 0.08 eV (20%) for a charged dopant in GaAs. In 5, a longer line changed it by 0.016 eV (1%) on average. In 29 random cases, two searches from different seeds, one twice as wide and neither with exchanges of atoms, gave main values within 0.05 eV in 25. For a vacancy and an interstitial in SiC they differed by 0.6 and 0.7 eV (19 and 66%). In 6 cases the energy at some charge differed by over 0.1 eV, so the other charges and the levels are less sure. On 67 bindings in 14 semiconductors, r²SCAN in VASP differed by 0.024 eV (2%) on average, and at most by 0.18 eV (43%), for Cu in InP. That leaves out five in which VASP ended in another spin state, and those in which it gave no value. In 58 tests of r²SCAN, PBEsol and RPBE on small cells, these settings gave forces within 0.5% of those at 600 eV with the default cores.", "doubts": ["Some of these results are doubtful; see the notes after them."], "charge": {"at_the_core": 0, "in_the_perfect_crystal": 0}, "binding_energy_eV": {"r²SCAN": 0.68, "HSE06": 0.67, "dielectric-dependent r²SCAN hybrid": 0.69}, "agreement": "All find attraction. They span 0.02 eV, or 3% of their mean size.", "by_charge": {"+2": {"r²SCAN at the core": "leaves holes in a band", "r²SCAN in the perfect crystal": "leaves holes in a band"}, "0": {"r²SCAN at the core": "4 Ge at 2.67–2.79 Å, 0.0 μB", "r²SCAN in the perfect crystal": "4 Ge at 2.59 Å, 0.0 μB", "binding_eV": {"r²SCAN": 0.68, "HSE06": 0.67}}, "−2": {"r²SCAN at the core": "leaves electrons in a band", "r²SCAN in the perfect crystal": "leaves electrons in a band"}}, "charge_levels": {"about": "Transitions between the charges that count, in eV above the perfect crystal's valence edge, so with no shallow, hydrogen-like ones. HSE06 has only the charges that r²SCAN makes stable in or near its gap, at the core or in the crystal. The core's are given only within the window in which the clean core stays neutral, as judged by the clean array's bands and by opening a bond to trap two carriers.", "HSE06": {"crystal's_gap": 0.77, "in_the_perfect_crystal": "none found", "window": [0.05, 0.14], "at_the_core": "none found", "binding_eV_with_the_Fermi_level_at_the_window's_ends": [0.67, 0.67]}}, "by_place": {"about": "r²SCAN's binding at each unlike place that it relaxed, with the charge 0 there and in the perfect crystal. ", "columns": ["x from the core's middle (Å)", "y", "the clean site's volume (% over the crystal's)", "nearest atoms", "binding (eV)"], "rows": [[0.0, -2.8, 22.3, "4 Ge at 2.67–2.79 Å", 0.68], [0.0, -4.4, 10.2, "4 Ge at 2.66–2.69 Å", 0.44], [-2.3, -1.6, 11.6, "4 Ge at 2.63–2.78 Å", 0.36], [10.1, -7.6, 0.1, "4 Ge at 2.57–2.61 Å", 0.0, "between the dislocations"], [0.0, 4.6, -10.7, "4 Ge at 2.53 Å", -0.57]]}, "structures_in_r²SCAN": {"about": "Of the main states. Atoms are given in Å from the guest, with z along the line, and at the core y normal to {001}. The crystal's nearest neighbours are 2.46 Å apart. A Löwdin charge depends on its basis, and suits only a comparison of the two places.", "clean_core": {"period_ang": 4.02, "in_8.03_ang_of_line": {"rings_of_3_4_5_or_7_atoms": {"5": 4, "7": 4}, "atoms_without_their_four_usual_neighbours": {}}, "shortest_and_longest_bonds_ang": {"Ge–Ge": [2.37, 2.69]}, "least_and_greatest_bond_angle_deg": [97, 129]}, "at_the_core": {"ang_from_the_core's_middle": 2.8, "side": "away from the extra half-plane (stretched)", "clean_site's_Voronoi_volume_percent_over_the_crystal's": 22.3, "clean_site's_neighbours": {"Ge": 4}, "electron's_potential_energy_at_the_clean_site_over_the_far_atoms'_eV": -0.31, "nearest_atoms": "4 Ge at 2.67–2.79 Å", "ang_off_its_site": 0.07, "host_atoms_that_moved_over_0.3_bonds": 0, "Lowdin_charge_e": 0.24, "moment_added_to_the_cell_muB": 0.0, "atoms": ["Sn 0.00 0.00 0.00", "Ge 0.00 -1.66 -2.09", "Ge 0.00 -1.67 2.09", "Ge 2.49 1.27 -0.01", "Ge -2.49 1.27 0.00", "Ge 0.00 -0.08 4.04", "Ge 0.00 -0.07 -4.04", "Ge 2.06 -3.15 2.02", "Ge -2.06 -3.15 -2.02", "Ge -2.06 -3.16 2.02", "Ge 2.06 -3.16 -2.03", "Ge 2.82 2.65 2.02", "Ge -2.82 2.65 -2.03", "Ge -2.82 2.65 2.03", "Ge 2.82 2.65 -2.03", "Ge 4.38 -0.32 0.00", "Ge -4.38 -0.32 0.00"]}, "in_the_perfect_crystal": {"nearest_atoms": "4 Ge at 2.59 Å", "ang_off_its_site": 0.0, "host_atoms_that_moved_over_0.3_bonds": 0, "Lowdin_charge_e": 0.26, "moment_added_to_the_cell_muB": 0.0, "relaxation_volume_from_the_cell's_pressure_ang3": 11.0, "atoms": ["Sn 0.00 0.00 0.00", "Ge 1.22 -0.87 2.11", "Ge 1.22 -0.87 -2.11", "Ge 0.00 2.59 0.00", "Ge -2.45 -0.87 0.00", "Ge 0.00 0.00 4.05", "Ge 0.00 0.00 -4.05", "Ge -3.51 0.00 2.02", "Ge -3.51 0.00 -2.02", "Ge -2.34 -3.31 0.00", "Ge 3.51 0.00 2.03", "Ge -1.17 3.31 2.02", "Ge 3.51 0.00 -2.03", "Ge 2.34 3.31 0.00", "Ge 1.17 -3.31 2.03", "Ge 1.17 -3.31 -2.03", "Ge -1.17 3.31 -2.02"]}}, "notes_on_the_results": {"doubts": ["In r²SCAN the clean cell would itself take up charge at that Fermi level, so the neutral line isn't the true reference there.", "Our DFT code warned of gap_may_close in HSE06 and the dielectric-dependent r²SCAN hybrid.", "So whatever happens over about 5 Å from a core may owe more to the cell than to a lone dislocation."]}, "run_times": ["r²SCAN relaxation of the host alone in the dipole's cell, with a search for lower electronic states, in our DFT code (560 atoms): 370 s on 32 vCPUs (AMD EPYC).", "a search of a defect's sites and shapes, with the learned potential PET-MAD, 2 runs (560 to 576 atoms): 145 to 189 s each on 16 vCPUs (AMD EPYC).", "r²SCAN relaxation of the defect in the dipole's cell, with a search for lower electronic states, in our DFT code, 9 runs (560 atoms): 28 to 47 s each on one H100.", "relaxations with a learned potential, and not DFT, 6 runs (560 to 576 atoms): 3 to 9 s each on one shared H100.", "HSE06 single point of the defect in the dipole's cell, with a search for lower electronic states, in our DFT code, 2 runs (560 atoms): 49 to 51 s each on one H100.", "HSE06 single point of the host alone in the dipole's cell, with a search for lower electronic states, in our DFT code (560 atoms): 45 s on one H200.", "r²SCAN relaxation of carriers that the clean core traps, in the dipole's cell, with a search for lower electronic states, in our DFT code, 2 runs (560 atoms): 383 to 656 s each on 32 vCPUs (AMD EPYC).", "dielectric-dependent r²SCAN hybrid single point of the defect in the dipole's cell, with a search for lower electronic states, in our DFT code (560 atoms): 62 s on one H100.", "dielectric-dependent r²SCAN hybrid single point of the host alone in the dipole's cell, with a search for lower electronic states, in our DFT code (560 atoms): 55 s on one H200.", "r²SCAN relaxation of the host alone in the perfect supercell, with a search for lower electronic states, in our DFT code (576 atoms): 359 s on 32 vCPUs (AMD EPYC).", "r²SCAN relaxation of the defect in the perfect supercell, with a search for lower electronic states, in our DFT code, 3 runs (576 atoms): 405 to 444 s each on 32 vCPUs (AMD EPYC).", "HSE06 single point of the defect in the perfect supercell, with a search for lower electronic states, in our DFT code (576 atoms): 46 s on one H200.", "HSE06 single point of the host alone in the perfect supercell, with a search for lower electronic states, in our DFT code (576 atoms): 46 s on one H200.", "dielectric-dependent r²SCAN hybrid single point of the defect in the perfect supercell, with a search for lower electronic states, in our DFT code (576 atoms): 63 s on one H200.", "dielectric-dependent r²SCAN hybrid single point of the host alone in the perfect supercell, with a search for lower electronic states, in our DFT code (576 atoms): 62 s on one H200."]}